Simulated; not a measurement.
{"material": "TiP on ZnO(10-10)", "family": "contacts to zinc oxide and gallium oxide", "design": {"semiconductor": "ZnO", "face": "(10-10)", "contact": "TiP"}, "name": "TiP on ZnO(10-10)", "semiconductor": "ZnO", "semiconductor_face": "(10-10)", "contact": "TiP", "contact_structure": "relaxed from COD 9008969", "contact_space_group": "P6_3/mmc", "spin": "none, so any magnetic order is left out", "terminating_element": null, "segregated_element": null, "method": "Periodic cells of alternating semiconductor and contact, each with two interfaces and its own orientation of the contact, which takes the strain. The learned potential PET-MAD chose each cell's endings and arrangement. Our DFT code then relaxed all but the semiconductor's middle in r²SCAN (PAW, 480 eV). A barrier joins r²SCAN's Fermi level to the bulk's HSE06 band edges through the electrostatic potential in that middle, with spin–orbit coupling in the valence edge. It and the interface energy are means of the cell's two interfaces. The interface energy is against the bulk semiconductor and the strained contact, whose strain energy is the learned potential's, at the chemical potentials given, which are in the middle of any range that is left free, and against the pure element for any added atoms. That with no reservoir has each cell at the potentials that favour it least, of those that the two crystals allow. A relaxation has settled once its forces are under 0.12 eV/Å and the next step promises under 0.03 eV, or once they are under 0.35 eV/Å and two steps have gained under 0.03 eV.", "check_against_measurements": {"summary": "This method failed its comparison with measurements on such contacts. Against published electron barriers of 28 contacts on ZnO and β-Ga₂O₃, it was 0.57 eV off (root mean square), and 0.28 eV too low on average. The difference between two contacts was 0.75 eV off, which is worse than the 0.25 eV of predicting none, as it makes barriers vary with the metal far more than measured ones do. Compounds and interface energies are unchecked. That comparison came before the search was made to favour stoichiometric faces, and a rerun of most of its cases was still worse than predicting none. The calculated gaps of ZnO and β-Ga₂O₃ are only 2.50 and 4.19 eV, against a measured 3.35 (as quoted in Allen's thesis, University of Canterbury, 2008) and 4.88 (as quoted by Mock et al., Physical Review B 96, 245205, 2017), so hole barriers are probably too low. So these values are this method's, and aren't known to be a real contact's.", "properties": {}}, "notes": ["every interface is clean and at 0 K; the search lets the outer 3 to 4 Å of each crystal mix, which for a reactive metal can take up most or all of the contact, as that may be only 11 Å thick", "the search is short and can miss the lowest arrangement, and the barriers have no image lowering or band bending", "the k-mesh is shifted to leave out the zone's centre, so states at a band's very edge aren't sampled; a negative barrier means that the Fermi level lies in the band, and its size is rough", "VASP supplied the band edges' small steps from the k-mesh to the true extrema, and the spin–orbit shift", "in choosing the cells, any more or less O than a stoichiometric face has was priced at whichever end of the semiconductor's range of chemical potentials favours it least"], "caution": "Some of these results are doubtful; see the notes after them.", "electron_barrier_eV": 0.06, "hole_barrier_eV": 2.44, "hse06_band_gap_eV": 2.5, "interface_energy_J_per_m2": -0.97, "interface_energy_with_no_reservoir_J_per_m2": 0.89, "values_are": "means over the cells", "cells_without_a_result": 0, "barrier_standard_error_eV": 0.27, "barrier_standard_error_is": "from the 0.27 eV by which such a contact's cells usually scatter", "chemical_potentials_against_the_elements_eV": {"Zn": -1.64, "O": -1.64, "Ti": -1.32, "P": -1.32}, "cells": [{"contact_face": "(0001)", "contact_strains_percent": [6.9, -0.4], "area_angstrom2": 33.8, "formula": "O32P18Ti19Zn28", "electron_barrier_eV": 0.06, "hole_barrier_eV": 2.44, "interface_energy_J_per_m2": -0.97, "rough_electron_barriers_at_the_semiconductors_upper_and_lower_faces_from_the_field_in_its_middle_eV": [-0.04, 0.16], "k_mesh": [6, 6, 1], "largest_force_eV_per_angstrom": 0.091, "relaxation_settled": true, "thickest_mixed_layer_angstrom": 0.0, "contact_atoms": 37, "contact_atoms_over_3.6_angstrom_from_the_semiconductors": 27, "structure_from_the_learned_potential": {"lattice_angstrom": [[3.239, 5.226, 0.0], [-3.239, 5.226, 0.0], [2.367, 0.863, 38.813]], "species": ["Ti", "Ti", "Ti", "P", "P", "P", "Ti", "Ti", "O", "O", "O", "Zn", "O", "Zn", "Zn", "Zn", "O", "O", "O", "O", "Zn", "Zn", "Zn", "O", "Zn", "O", "Zn", "O", "Zn", "O", "Zn", "O", "Zn", "O", "Zn", "O", "Zn", "O", "Zn", "O", "Zn", "O", "Zn", "O", "Zn", "O", "Zn", "O", "Zn", "O", "Zn", "O", "Zn", "O", "Zn", "Zn", "O", "O", "O", "O", "Zn", "Zn", "Zn", "Zn", "O", "O", "O", "O", "Ti", "Ti", "P", "P", "P", "Ti", "Ti", "Ti", "P", "P", "P", "Ti", "Ti", "Ti", "P", "P", "P", "Ti", "Ti", "Ti", "P", "P", "P", "Ti", "Ti", "Ti", "P", "P", "P"], "cartesian_positions_angstrom": [[-1.151, 8.681, -13.737], [-1.158, 5.265, -13.734], [2.012, 7.014, -13.708], [3.19, 5.25, -12.332], [-0.083, 3.502, -12.3], [-0.106, 6.97, -12.212], [1.212, 5.0, -10.998], [-1.719, 5.284, -10.365], [-1.721, 3.587, -9.818], [1.647, 3.71, -9.812], [-0.065, 5.823, -9.462], [-0.082, 7.817, -9.327], [0.275, 0.842, -9.292], [-0.01, 2.764, -9.275], [0.01, 10.389, -7.465], [0.013, 5.211, -7.451], [-0.02, 8.416, -7.436], [-0.013, 3.253, -7.389], [1.639, 5.841, -6.586], [-1.613, 5.831, -6.555], [1.605, 7.824, -6.503], [-1.636, 7.809, -6.494], [1.62, 5.235, -4.664], [1.619, 3.258, -4.664], [-1.618, 5.226, -4.653], [-1.622, 3.248, -4.664], [0.0, 2.62, -3.74], [0.0, 0.64, -3.74], [0.0, 7.846, -3.74], [0.0, 5.866, -3.74], [0.0, 0.008, -1.87], [0.0, 8.479, -1.87], [0.0, 5.233, -1.87], [0.0, 3.253, -1.87], [1.619, 2.62, -0.935], [-1.619, 5.866, -0.935], [-1.619, 2.62, -0.935], [1.619, 5.866, -0.935], [-1.619, 5.233, 0.935], [-1.619, 3.253, 0.935], [1.619, 5.233, 0.935], [1.619, 3.253, 0.935], [0.0, 7.846, 1.87], [0.0, 5.866, 1.87], [0.0, 2.62, 1.87], [0.0, 0.64, 1.87], [0.0, 5.233, 3.74], [0.0, 3.253, 3.74], [0.0, 0.008, 3.74], [0.0, 8.479, 3.74], [-1.62, 2.623, 4.664], [1.62, 5.871, 4.663], [1.619, 2.615, 4.653], [-1.617, 5.862, 4.664], [1.635, 5.196, 6.49], [-1.609, 5.207, 6.498], [1.613, 3.218, 6.559], [-1.638, 3.226, 6.589], [0.011, 0.634, 7.393], [0.016, 5.804, 7.425], [-0.011, 2.592, 7.45], [-0.011, 7.777, 7.47], [0.009, 0.132, 9.276], [0.078, 5.2, 9.306], [-0.262, 8.66, 9.314], [0.067, 3.211, 9.472], [1.59, 6.305, 9.804], [-1.522, 6.184, 9.819], [-1.525, 7.874, 10.378], [-1.226, 2.392, 10.969], [0.081, 4.356, 12.227], [0.071, 0.888, 12.296], [0.051, 7.85, 12.336], [-2.025, 4.409, 13.633], [1.174, 2.648, 13.647], [1.165, 6.064, 13.669], [-0.954, 6.116, 15.151], [2.297, 4.371, 15.153], [-0.974, 2.628, 15.155], [1.184, 6.111, 16.698], [-2.057, 4.372, 16.699], [1.182, 2.63, 16.692], [0.065, 7.853, 18.012], [0.067, 0.888, 18.013], [0.066, 4.368, 18.012], [-1.049, 6.111, 19.33], [2.19, 4.37, 19.329], [-1.05, 2.628, 19.329], [1.088, 6.111, 20.865], [-2.15, 4.366, 20.866], [1.086, 2.628, 20.866], [-1.046, 6.117, 22.394], [2.189, 4.371, 22.399], [-1.05, 2.626, 22.402], [0.054, 7.853, 23.728], [0.084, 0.878, 23.718], [0.07, 4.375, 23.717]]}, "structure_relaxed_in_r2scan": {"lattice_angstrom": [[3.239, 5.226, 0.0], [-3.239, 5.226, 0.0], [2.378, 0.869, 38.794]], "species": ["Ti", "Ti", "Ti", "P", "P", "P", "Ti", "Ti", "O", "O", "O", "Zn", "O", "Zn", "Zn", "Zn", "O", "O", "O", "O", "Zn", "Zn", "Zn", "O", "Zn", "O", "Zn", "O", "Zn", "O", "Zn", "O", "Zn", "O", "Zn", "O", "Zn", "O", "Zn", "O", "Zn", "O", "Zn", "O", "Zn", "O", "Zn", "O", "Zn", "O", "Zn", "O", "Zn", "O", "Zn", "Zn", "O", "O", "O", "O", "Zn", "Zn", "Zn", "Zn", "O", "O", "O", "O", "Ti", "Ti", "P", "P", "P", "Ti", "Ti", "Ti", "P", "P", "P", "Ti", "Ti", "Ti", "P", "P", "P", "Ti", "Ti", "Ti", "P", "P", "P", "Ti", "Ti", "Ti", "P", "P", "P"], "cartesian_positions_angstrom": [[-1.161, 8.7, -13.732], [-1.197, 5.272, -13.711], [2.029, 7.029, -13.682], [3.167, 5.239, -12.314], [-0.088, 3.531, -12.296], [-0.13, 6.97, -12.207], [1.185, 5.034, -10.978], [-1.706, 5.314, -10.377], [-1.718, 3.628, -9.794], [1.645, 3.761, -9.762], [-0.045, 5.855, -9.43], [-0.084, 7.846, -9.354], [0.31, 0.902, -9.288], [-0.007, 2.811, -9.263], [0.011, 10.414, -7.512], [0.016, 5.243, -7.483], [-0.017, 8.441, -7.428], [-0.018, 3.286, -7.355], [1.646, 5.86, -6.581], [-1.615, 5.851, -6.551], [1.6, 7.843, -6.509], [-1.634, 7.83, -6.508], [1.621, 5.238, -4.689], [1.62, 3.262, -4.647], [-1.619, 5.23, -4.678], [-1.623, 3.253, -4.644], [0.0, 2.62, -3.74], [0.0, 0.64, -3.74], [0.0, 7.846, -3.74], [0.0, 5.866, -3.74], [0.0, 0.008, -1.87], [0.0, 8.479, -1.87], [0.0, 5.233, -1.87], [0.0, 3.253, -1.87], [1.619, 2.62, -0.935], [-1.619, 5.866, -0.935], [-1.619, 2.62, -0.935], [1.619, 5.866, -0.935], [-1.619, 5.233, 0.935], [-1.619, 3.253, 0.935], [1.619, 5.233, 0.935], [1.619, 3.253, 0.935], [0.0, 7.846, 1.87], [0.0, 5.866, 1.87], [0.0, 2.62, 1.87], [0.0, 0.64, 1.87], [0.0, 5.233, 3.74], [0.0, 3.253, 3.74], [0.0, 0.008, 3.74], [0.0, 8.479, 3.74], [-1.621, 2.625, 4.688], [1.62, 5.875, 4.646], [1.618, 2.615, 4.674], [-1.617, 5.863, 4.646], [1.631, 5.208, 6.497], [-1.61, 5.216, 6.502], [1.603, 3.229, 6.552], [-1.648, 3.233, 6.591], [0.011, 0.654, 7.364], [0.011, 5.82, 7.41], [-0.018, 2.608, 7.487], [-0.025, 7.792, 7.513], [-0.0, 0.114, 9.256], [0.079, 5.2, 9.308], [-0.321, 8.665, 9.304], [0.048, 3.225, 9.458], [1.595, 6.29, 9.778], [-1.534, 6.156, 9.803], [-1.554, 7.83, 10.419], [-1.211, 2.399, 10.921], [0.093, 4.372, 12.28], [0.11, 0.954, 12.3], [0.084, 7.878, 12.33], [-2.022, 4.444, 13.622], [1.218, 2.659, 13.665], [1.224, 6.108, 13.665], [-0.937, 6.137, 15.171], [2.336, 4.395, 15.169], [-0.946, 2.642, 15.169], [1.175, 6.121, 16.666], [-2.022, 4.384, 16.683], [1.2, 2.656, 16.682], [0.079, 7.872, 18.007], [0.081, 0.907, 18.009], [0.079, 4.383, 18.023], [-1.014, 6.13, 19.341], [2.19, 4.389, 19.326], [-1.048, 2.643, 19.333], [1.098, 6.129, 20.864], [-2.147, 4.388, 20.862], [1.09, 2.641, 20.864], [-1.006, 6.133, 22.384], [2.172, 4.372, 22.399], [-1.07, 2.648, 22.394], [0.057, 7.873, 23.717], [0.079, 0.9, 23.71], [0.071, 4.382, 23.716]]}}], "notes_on_the_results": {"notes": ["in cell 1 the two interfaces together hold much more O than the semiconductor's formula gives, as the search could add and remove atoms; a real contact with less O to draw on could have another barrier", "at electron barriers under 0.37 eV the Fermi level is inside r²SCAN's own conduction band, whose electrons may hold the barrier up", "a negative interface energy may mean that the two crystals gain by reacting, or may come from where a free chemical potential was put in its range. The barrier is that of the arrangements found, and another search could give a different one", "the search could add or remove atoms at the chemical potentials given, as if from a reservoir, and the interface energy includes what that gained; had the two crystals been their only source, with pure elements left over, the same cells would give 0.89 J/m², or less if those elements reacted in turn"]}, "run_times": ["structure search with the learned potential PET-MAD (97 atoms): 493 s on 16 vCPUs (AMD EPYC).", "r²SCAN relaxation in our DFT code (97 atoms): 225 s on 16 vCPUs (Intel Xeon).", "r²SCAN single point in our DFT code (97 atoms): 708 s on 16 vCPUs (Intel Xeon)."]}